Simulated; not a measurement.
{"formula": "Bi12TiO20", "space_group": "I23", "property": "relaxed structure and ground state", "method": {"name": "r²SCANh", "program": "dft", "in_general": "The crystal is relaxed with density functional theory in a plane-wave PAW code, using r²SCANh, a hybrid of r²SCAN with a tenth of exact exchange, with spin. DFT starts from a learned potential's guess (PET-MAD or PET-OMat) where that lies near the starting structure, and from the starting structure too where the guess goes far. A few collinear magnetic orders are tried wherever a moment survives, and the relaxation keeps the starting symmetry unless such an order lowers it. All this is at 0 K, for perfectly ordered crystals, without zero-point energy, spin–orbit coupling, a Hubbard U or long-range dispersion forces. Here r²SCAN relaxes each crystal first and searches its magnetic orders. r²SCANh then relaxes it again on a coarser k-mesh, and its energy is corrected to the usual mesh by the change that r²SCAN shows between the two. That leaves an error of about 2 meV per atom in an insulator, and up to 20 in a metal. Where both functionals give a crystal no moments and a gap of over 0.15 eV, and r²SCAN shows that the coarser mesh displaces its structure, that is corrected in the same way.", "caveats": ["Spin–orbit coupling, which is left out, may narrow this gap. In our tests on 266 insulators with bismuth, pooled over methods from PBE and r²SCAN to hybrids and G₀W₀, it took 0.45 eV off the gap in the median, and up to 1.7."]}, "values": {"volume_Å3_per_atom": 16.06, "density_g_per_cm3": 9.01, "band_gap_eV": 3.57, "least_direct_gap_eV": 3.98, "magnetic_order": "none"}, "structure": {"cell": {"a": 10.195}, "sites": [["Bi", "24f", 0.0163, 0.1771, 0.3187], ["Ti", "2a", 0, 0, 0], ["O", "8c", 0.193, 0.193, 0.193], ["O", "8c", 0.3969, 0.3969, 0.3969], ["O", "24f", 0.0132, 0.3663, 0.747]], "relaxed_in": "r²SCANh", "starting_structure": "a calculated one from the Materials Project", "before_relaxation": {"space_group": "I23", "cell": {"a": 10.18}, "sites": [["Bi", "24f", 0.0148, 0.1766, 0.3195], ["Ti", "2a", 0, 0, 0], ["O", "8c", 0.1941, 0.1941, 0.1941], ["O", "8c", 0.3961, 0.3961, 0.3961], ["O", "24f", 0.0114, 0.3679, 0.7515]]}}, "notes_on_the_results": {"notes": ["Relaxed Bi₁₂TiO₂₀: space group I23, 33 atoms in the primitive cell, 16.06 Å³ per atom, 9.01 g/cm³", "Neighbours: Bi has 5 O (3 at 2.06 to 2.22 and 2 at 2.60 to 2.62 Å) [1 more O at 3.13 Å]. Ti has 4 O at 1.82 Å [TiO₄ tetrahedron]. O1 has 3 Bi at 2.22 Å. O2 has 1 Ti at 1.82 Å and 3 Bi at 2.62 Å. O3 has 3 Bi (1 at 2.06, 1 at 2.21 and 1 at 2.60 Å, the nearest two 121° apart). The shortest Bi–Bi distance is 3.63 Å and Bi–Ti 3.72 Å.", "Formation energy: −1.450 eV per atom, from rhombohedral Bi (space group R-3m), hcp Ti (space group P6_3/mmc) and O₂ molecules.", "Magnetism: no moments.", "r²SCAN had relaxed the crystal to 16.16 Å³ per atom.", "Band gap (r²SCANh): 3.57 eV, indirect, from Γ to H. The least direct gap is 3.98 eV, at a point near k = (0.6, 0, 0). Spin–orbit coupling, which is left out, may narrow this gap. In our tests on 266 insulators with bismuth, pooled over methods from PBE and r²SCAN to hybrids and G₀W₀, it took 0.45 eV off the gap in the median, and up to 1.7. On this structure r²SCAN's gap is 2.91 eV, and its least direct gap is 3.31 eV. Here k is in the reciprocal axes of the conventional cell."]}, "run_times": {"this_calculation": ["The learned potential PET-MAD, first guess at the structure, which DFT may not use (33 atoms): 13 s on 4 vCPUs (AMD EPYC).", "r²SCAN single point, 2 runs (33 atoms, 3×3×3 k-mesh): 11 s and 33 s (spin-polarised) on 4 vCPUs (AMD EPYC).", "r²SCAN single point (33 atoms, 5×5×5 k-mesh): 11 s on 16 vCPUs (AMD EPYC).", "r²SCAN relaxation, 2 runs (33 atoms): 12 s (3×3×3 k-mesh, 6 steps) and 15 s (5×5×5 k-mesh, 2 steps) on 16 vCPUs (AMD EPYC).", "r²SCANh relaxation (33 atoms, 3×3×3 k-mesh, 5 steps): 3.8 min on 16 vCPUs (Intel Xeon).", "r²SCAN single point with band energies, 2 runs (33 atoms, 3×3×3 k-mesh): 19 s (bands at 25 k-points) and 70 s (bands at 37 k-points) on 16 vCPUs.", "r²SCANh single point with band energies (33 atoms, 3×3×3 k-mesh, bands at 2 k-points): 4.8 min on 16 vCPUs (Intel Xeon).", "Together these used 2.9 vCPU-hours."]}}